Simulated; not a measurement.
{"material": "amorphous InGaZnO₄", "defect": "W in place of In", "method": "These results are calculated by density functional theory, in the hybrid HSE06 unless a key names another functional. The film is modelled by 6 periodic cells, with no surface, which were chosen from 8 for a low energy and a wide gap. First the learned potential PET-MAD-S 1.6 quenched them from the melt at about 60 K/ps, with springs to keep hot anions from pairing. r²SCAN then aged each by keeping whichever of over 100 local disturbances lowered it, and r²SCAN+rVV10 relaxed it to zero stress. Plain r²SCAN then relaxed its atoms once more. Each site is a random In atom of a cell. The film only relaxes about the defect, and isn't melted or annealed with it, so an impurity that was there during growth may be bonded otherwise. Our plane-wave PAW DFT code relaxed each charge at fixed volume and spin, first in r²SCAN (500 eV) from distorted starts and from the neighbouring charges' structures, and then in HSE06 (450 eV) from the best of those, at the k-point (¼, ¼, ¼), with Γ too for the band edges. Spin–orbit coupling and zero-point motion are left out. Charged cells have Kumagai and Oba's correction, and vertical levels that of Gake et al., both in our own code, with the film's dielectric constants from perturbation theory in r²SCAN, at Γ in one to three of its cells.", "known_error": "In our tests, mostly on vacancies, H and main-group guests in oxides and nitrides, a site's thermodynamic level in HSE06 moved by 0.05 eV in VASP at the same structures (root mean square), by 0.2 in a cell four times as large, and by 0.2 with 60% more starts, which moved a mean of six sites by 0.1. Most hardly moved, and a few by 1 eV or more. Those starts moved HSE06's vertical levels by 0.4 eV, and formation energies in both HSE06 and r²SCAN by 0.2, apart from two sites in Si₃N₄. Where we compared them, HSE06's gaps of such cells lay from about 1.5 eV under measured ones (SiO₂ and AlN) to about 1 over (Nb₂O₅), so whether a level near an edge is in a real film's gap isn't settled.", "check_against_measurements": "In HSE06, eleven vertical levels in amorphous oxides were 0.9 eV from measured absorption, photoemission and detrapping energies (root mean square), which misses our bar of 0.6, though an absorption also has the attraction that these leave out. The error in a change was 1.2 eV, against 2.1 for predicting none. HSE06's thermodynamic levels in two silicate glasses failed against redox potentials in melts: under 80% of pairs were in order, and changes were worse than predicting none. A melt compensates each charge and these cells don't, and the errors follow the defect's charge, by about 1 eV for each unit.", "definitions": "A level is the Fermi level at which two relaxed charges are equal in energy, whatever barrier lies between them. A vertical level keeps the atoms of its first charge, and has no attraction between electron and hole. Each method's edges are its own highest filled and lowest empty levels of the same cell with nothing added. They can be tail states, and they and the film's own traps can lie on the miscoordinated atoms that a fast quench leaves. U is the level at which a charge gains an electron less that at which it loses one. It is given only at sites where every carrier is on or beside the defect, and the spin on the W changes in both steps with no bond between anions made or broken, so its mean needn't be the difference of the mean levels. A carrier counts as spread if under about half of it lies in a sphere of 15 atoms' volume. So small a cell can't hold a shallow, hydrogen-like state. A state with no unpaired electron is spin-restricted. Each method has its own state of each charge, which is the lowest that it found, except that one with a spread carrier has to be 0.7 eV lower to count, and one with a carrier trapped elsewhere 0.5 eV. Charges that weren't tried can be lower, as the film itself can trap further carriers. A bond is any contact within 0.45 Å of the covalent radii's sum that no third atom bridges at over 80°. Formation energies have the Fermi level at the method's own valence edge, and exchange atoms with bcc W and tetragonal In. They leave out what the glass itself gained, where undoing the defect shows a gain. If the W held all the change, its formal valence would be the charge plus 3. An atom's spin or share is that in its Voronoi cell.", "charges_tried": ["+3", "+2", "+1", "0", "−1"], "site": "4 of 6", "place_angstrom": [8.59, 1.51, 8.51], "bonds_of_the_In_that_was_there_in_r2scan": "O at 2.07, O at 2.11, O at 2.11, O at 2.12, O at 2.23 Å", "the_host_cells_atoms_by_number_of_bonds_in_r2scan": {"Ga": {"4": 9, "5": 5, "6": 1}, "In": {"5": 5, "6": 10}, "O": {"3": 24, "4": 36}, "Zn": {"4": 11, "5": 4}}, "structure_before_relaxing_made_from_the_r2scan_host": {"lattice_angstrom": [[10.903, -0.011, -0.027], [-0.012, 10.698, -0.102], [-0.027, -0.1, 10.955]], "positions_angstrom": {"Ga1": [5.69, 5.49, 4.15], "Ga2": [9.83, 1.01, 4.79], "Ga3": [9.52, 4.23, 11.1], "Ga4": [4.11, -0.54, 3.29], "Ga5": [3.78, 9.61, 0.17], "Ga6": [2.34, 6.7, 9.95], "Ga7": [9.78, 8.36, 5.24], "Ga8": [8.16, 7.44, -0.08], "Ga9": [10.02, 4.22, 5.88], "Ga10": [1.46, 1.82, 6.13], "Ga11": [1.55, 4.39, 7.52], "Ga12": [-0.01, 6.71, 0.47], "Ga13": [7.14, 2.9, 5.71], "Ga14": [5.01, 8.21, 5.47], "Ga15": [5.27, 1.11, 8.09], "In16": [2.72, 9.09, 8.07], "In17": [6.26, 4.55, 12.26], "In18": [7.21, 10.22, 10.59], "In19": [3.75, 6.66, 1.92], "In20": [1.58, 0.93, 1.96], "In21": [7.14, 10.53, 5.3], "In22": [9.68, 1.56, 0.81], "In23": [7.26, 4.57, 8.95], "In24": [11.16, 9.44, 10.3], "In25": [0.88, 8.36, 2.6], "In26": [9.12, 5.59, 3.28], "In27": [4.13, 5.8, 7.1], "In28": [4.2, 4.17, -1.23], "In29": [3.87, 2.98, 3.33], "O30": [9.85, 7.59, 10.16], "O31": [3.21, 2.49, 10.66], "O32": [10.76, 5.06, 7.33], "O33": [8.02, 0.63, 1.49], "O34": [9.54, 3.87, 1.92], "O35": [7.96, 1.67, 4.49], "O36": [6.08, 3.6, 10.45], "O37": [9.01, 0.54, 6.68], "O38": [3.69, 0.23, 8.37], "O39": [5.23, 7.38, 3.78], "O40": [9.3, 10.7, 9.89], "O41": [10.69, 9.85, 1.39], "O42": [1.63, 2.57, 7.81], "O43": [3.7, 7.79, 6.78], "O44": [4.45, 4.93, 2.85], "O45": [3.91, 9.66, 4.97], "O46": [2.21, 10.51, 0.02], "O47": [7.72, 8.63, 1.25], "O48": [5.56, 3.63, 4.93], "O49": [2.52, 4.99, 6.0], "O50": [9.61, 8.48, 7.1], "O51": [2.04, 9.99, 3.12], "O52": [8.32, 4.37, 5.25], "O53": [5.74, 2.71, 2.07], "O54": [2.07, 6.73, 3.03], "O55": [0.3, 5.04, -0.19], "O56": [-0.04, 4.95, 4.36], "O57": [3.71, 8.11, 9.82], "O58": [3.05, 5.4, 11.16], "O59": [10.59, 1.43, 3.07], "O60": [8.25, 6.23, 7.98], "O61": [0.65, 8.06, 4.85], "O62": [8.11, 5.48, 10.88], "O63": [6.79, 0.59, 8.94], "O64": [1.24, 7.59, 8.7], "O65": [5.65, 6.68, 0.85], "O66": [0.68, 2.01, 0.3], "O67": [3.73, 1.06, 2.41], "O68": [1.96, 3.17, 2.44], "O69": [5.79, 6.15, 5.9], "O70": [6.55, 8.85, 6.33], "O71": [7.79, 3.18, 7.49], "O72": [5.41, 5.67, 8.77], "O73": [10.7, 2.55, 5.58], "O74": [2.7, 5.26, 8.66], "O75": [1.02, 10.36, 8.58], "O76": [4.71, 2.93, 8.02], "O77": [8.9, 2.84, 10.13], "O78": [7.13, 5.43, 2.98], "O79": [0.73, 0.15, 5.84], "O80": [7.06, 8.27, 9.62], "O81": [9.15, 9.87, 4.26], "O82": [2.93, 2.13, 5.09], "O83": [6.08, 10.27, 3.39], "O84": [8.66, 7.05, 4.75], "O85": [10.09, 7.01, 2.05], "O86": [5.94, 1.32, 6.31], "O87": [4.17, 8.82, 1.79], "O88": [1.47, 7.77, 0.44], "O89": [5.23, 10.69, 0.02], "Zn90": [7.69, 8.19, 7.76], "Zn91": [10.29, 6.86, 8.16], "Zn92": [1.55, 6.1, 4.72], "Zn93": [0.2, 3.35, 3.21], "Zn94": [1.78, 3.77, 0.58], "Zn95": [10.51, 10.23, 7.29], "Zn96": [5.43, 7.18, 9.97], "Zn97": [4.33, 2.7, 6.2], "Zn98": [8.96, 9.74, 2.29], "Zn99": [1.98, 9.57, 5.04], "Zn100": [7.74, 6.07, 6.13], "Zn101": [6.83, 1.35, 2.84], "Zn102": [2.18, 1.23, 9.48], "Zn103": [4.72, 1.74, 0.7], "Zn104": [6.16, 8.3, 2.34], "W105": [8.59, 1.51, 8.51]}}, "gap_in_hse06_ev": 2.78, "gap_in_r2scan_ev": 1.63, "levels": [{"charges": "+3/+2", "above_valence_edge_in_hse06_ev": 2.6, "below_conduction_edge_in_hse06_ev": 0.19, "above_valence_edge_in_r2scan_ev": 1.84}, {"charges": "+2/+1", "above_valence_edge_in_hse06_ev": null, "below_conduction_edge_in_hse06_ev": null, "notes_on_hse06": ["Here there is no value, as a carrier is spread over the cell at charge +1."]}, {"charges": "+1/0", "above_valence_edge_in_hse06_ev": null, "below_conduction_edge_in_hse06_ev": null, "notes_on_hse06": ["Here there is no value, as a carrier is spread over the cell at charge +1 and 0."]}, {"charges": "0/−1", "above_valence_edge_in_hse06_ev": null, "below_conduction_edge_in_hse06_ev": null, "notes_on_hse06": ["Here there is no value, as a carrier is spread over the cell at charge 0 and −1."]}], "vertical_levels": [{"from_charge": "+2", "to_charge": "+3", "above_valence_edge_in_hse06_ev": 1.38, "below_conduction_edge_in_hse06_ev": 1.4}], "states_in_hse06": [{"charge": "+3", "unpaired_electrons": 0, "lowest_of_the_charges_tried_at_fermi_levels": "below 2.60 eV", "formation_energy_in_r2scan_ev": -5.74, "correction_included_in_hse06_ev": 1.19, "bonds_of_the_added_W": "O at 1.77, O at 1.81, O at 1.88, O at 1.90, O at 1.90 Å", "unpaired_electrons_tried_in_either_method": [0], "starts": {"HSE06": 1, "r²SCAN": 7}, "largest_force_ev_per_angstrom": 0.021, "relaxed_positions_of_atoms_that_moved_over_0.15_angstrom": {"Ga2": [9.87, 1.02, 4.64], "Ga15": [5.06, 1.25, 7.85], "In18": [7.18, 10.17, 10.82], "In21": [7.0, 10.45, 5.15], "In22": [9.76, 1.55, 1.04], "In23": [7.24, 4.76, 8.97], "In24": [11.38, 9.3, 10.38], "In27": [4.1, 5.94, 7.19], "O34": [9.52, 3.72, 1.81], "O37": [9.04, 0.84, 7.34], "O40": [8.9, 11.1, 9.92], "O52": [8.22, 4.3, 5.48], "O63": [6.61, 0.9, 8.95], "O71": [7.57, 3.07, 7.7], "O76": [4.62, 3.06, 7.9], "O77": [8.98, 2.98, 9.8], "Zn97": [3.96, 3.23, 6.14], "W105": [8.26, 1.62, 8.72]}}, {"charge": "+2", "unpaired_electrons": 1, "carriers": "on or beside the defect", "lowest_of_the_charges_tried_at_fermi_levels": "above 2.60 eV", "formation_energy_in_r2scan_ev": -3.9, "correction_included_in_hse06_ev": 0.56, "bonds_of_the_added_W": "O at 1.77, O at 1.89, O at 1.92, O at 1.97, O at 1.99 Å", "atoms_with_most_spin": [{"atom": "W105", "spin": 0.72}], "unpaired_electrons_tried_in_either_method": [1], "starts": {"HSE06": 1, "r²SCAN": 6}, "largest_force_ev_per_angstrom": 0.038, "relaxed_positions_of_atoms_that_moved_over_0.15_angstrom": {"Ga2": [9.87, 1.02, 4.64], "In21": [6.96, 10.49, 5.17], "In22": [9.74, 1.52, 0.99], "In24": [11.36, 9.32, 10.36], "O34": [9.51, 3.72, 1.81], "O37": [9.16, 0.85, 7.22], "O40": [9.01, 11.08, 9.96], "O52": [8.28, 4.32, 5.4], "O63": [6.76, 0.76, 8.99], "O71": [7.55, 3.08, 7.61], "O77": [8.93, 3.1, 9.73], "W105": [8.41, 1.6, 8.64]}}, {"charge": "+1", "unpaired_electrons": 2, "carriers": "some spread over the cell", "bonds_of_the_added_W": "O at 1.77, O at 1.89, O at 1.92, O at 1.97, O at 1.99 Å", "atoms_with_most_spin": [{"atom": "W105", "spin": 0.73}], "other_minima": [{"uncorrected_energy_over_this_in_hse06_ev": 0.24, "unpaired_electrons": 0}], "unpaired_electrons_tried_in_either_method": [0, 2], "starts": {"HSE06": 4, "r²SCAN": 11}, "largest_force_ev_per_angstrom": 0.031, "relaxed_positions_of_atoms_that_moved_over_0.15_angstrom": {"In21": [6.96, 10.48, 5.17], "In22": [9.75, 1.51, 1.0], "In24": [11.35, 9.32, 10.36], "O34": [9.5, 3.72, 1.82], "O37": [9.17, 0.86, 7.23], "O40": [9.01, 11.1, 9.97], "O52": [8.28, 4.32, 5.4], "O63": [6.76, 0.77, 9.0], "O71": [7.54, 3.07, 7.61], "O77": [8.94, 3.11, 9.72], "W105": [8.41, 1.61, 8.64]}}, {"charge": "0", "unpaired_electrons": 1, "carriers": "some spread over the cell", "bonds_of_the_added_W": "O at 1.76, O at 1.89, O at 1.92, O at 1.96, O at 1.99 Å", "atoms_with_most_spin": [{"atom": "W105", "spin": 0.72}], "other_minima": [{"uncorrected_energy_over_this_in_hse06_ev": 0.4, "unpaired_electrons": 3}, {"uncorrected_energy_over_this_in_hse06_ev": 0.49, "unpaired_electrons": 3}], "unpaired_electrons_tried_in_either_method": [1, 3], "starts": {"HSE06": 5, "r²SCAN": 13}, "largest_force_ev_per_angstrom": 0.042, "relaxed_positions_of_atoms_that_moved_over_0.15_angstrom": {"In21": [6.95, 10.47, 5.17], "In22": [9.75, 1.51, 1.01], "In24": [11.35, 9.32, 10.36], "O34": [9.5, 3.71, 1.82], "O35": [7.99, 1.58, 4.62], "O37": [9.18, 0.87, 7.25], "O40": [9.0, 11.11, 9.98], "O52": [8.28, 4.31, 5.4], "O63": [6.76, 0.76, 9.0], "O71": [7.53, 3.06, 7.61], "O77": [8.94, 3.13, 9.71], "O79": [0.57, 0.19, 5.78], "W105": [8.41, 1.61, 8.65]}}, {"charge": "−1", "unpaired_electrons": 2, "carriers": "some spread over the cell", "bonds_of_the_added_W": "O at 1.75, O at 1.90, O at 1.94, O at 1.95, O at 1.99 Å", "shortest_new_or_shortened_unbridged_contacts_between_the_films_cations": ["In16–Zn99 at 2.58 Å"], "atoms_with_most_spin": [{"atom": "W105", "spin": 0.73}], "other_minima": [{"uncorrected_energy_over_this_in_hse06_ev": 0.39, "unpaired_electrons": 2}, {"uncorrected_energy_over_this_in_hse06_ev": 0.42, "unpaired_electrons": 0, "carriers": "some trapped elsewhere in the film"}, {"uncorrected_energy_over_this_in_hse06_ev": 0.81, "unpaired_electrons": 4}], "unpaired_electrons_tried_in_either_method": [0, 2, 4], "starts": {"HSE06": 6, "r²SCAN": 15}, "largest_force_ev_per_angstrom": 0.02, "relaxed_positions_of_atoms_that_moved_over_0.15_angstrom": {"In16": [2.63, 9.19, 7.68], "In18": [7.19, 10.22, 10.75], "In21": [6.88, 10.47, 5.14], "In22": [9.75, 1.53, 1.01], "In24": [11.39, 9.29, 10.37], "O33": [8.06, 0.59, 1.65], "O34": [9.5, 3.7, 1.8], "O35": [7.95, 1.58, 4.64], "O37": [9.16, 0.85, 7.26], "O38": [3.7, 0.17, 8.63], "O40": [8.95, 11.18, 10.01], "O43": [4.03, 7.74, 6.94], "O45": [4.04, 9.56, 4.93], "O52": [8.25, 4.31, 5.44], "O63": [6.74, 0.74, 9.0], "O69": [5.8, 5.99, 5.87], "O70": [6.67, 8.79, 6.25], "O71": [7.46, 3.04, 7.61], "O73": [10.64, 2.63, 5.42], "O75": [0.77, 10.58, 8.86], "O76": [4.56, 2.92, 7.99], "O77": [8.96, 3.17, 9.63], "O78": [7.18, 5.2, 3.0], "O79": [0.42, 0.26, 5.71], "Zn95": [10.69, 10.21, 7.3], "Zn99": [1.94, 9.56, 5.23], "W105": [8.38, 1.61, 8.64]}}]}